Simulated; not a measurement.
{"formula": "Sr3LaNi2O8", "space_group": "Amm2", "property": "plasma frequency and Fermi velocity", "method": {"name": "r²SCAN+U (U = 2.4 eV on Ni)", "program": "The DFT code and BoltzTraP2 26.3.1", "known_error": "In our tests on 28 metals, its plasma frequencies missed the measured ones by 13% in the median and were mostly too high, most of all in the magnets Fe and FeSn, at 1.7 and 2.6 times the measured."}, "notes": ["BoltzTraP2 interpolated the bands from 522 irreducible k-points. The sums over the Fermi surface are at 300 K, without spin–orbit coupling. The plasma frequency is Drude's, unscreened. All electrons are taken to have one mean free path λ, which isn't calculated. Correlations that make electrons heavier are left out.", "These figures depend on the U, and this method can leave a real Mott insulator metallic.", "These are the figures of the magnetic order that is given, and can change much with that order.", "The remaining notes are on the crystal's structure and ground state.", "r²SCAN+U can choose the wrong magnetic order, or give one to a crystal that really has none."], "caution": "The crystal's structure or ground state is in some doubt; see the notes after the results.", "structure": {"cell": {"a": 5.41, "b": 5.415, "c": 12.275}, "sites": [["Sr", "2a", 0, 0, 0], ["Sr", "2a", 0, 0, 0.2802], ["Sr", "2b", 0.5, 0, 0.4964], ["La", "2b", 0.5, 0, 0.7773], ["Ni", "2a", 0, 0, 0.6367], ["Ni", "2b", 0.5, 0, 0.1359], ["O", "2a", 0, 0, 0.4815], ["O", "2a", 0, 0, 0.797], ["O", "2b", 0.5, 0, 0.2946], ["O", "2b", 0.5, 0, 0.9748], ["O", "8f", 0.2544, 0.2455, 0.6414]], "relaxed_in": "r²SCAN+U (U = 2.4 eV on Ni)", "starting_structure": "a calculated one from the Materials Project"}, "values": {"plasma_frequency_eV": 2.39, "rms_fermi_velocity_1e5_m_per_s": 6.41, "resistivity_times_mean_free_path_1e-16_ohm_m2": 57.7, "lowest_plasma_frequency_eV": 0.44, "highest_plasma_frequency_eV": 2.95, "resistivity_times_mean_free_path_along_best_axis_1e-16_ohm_m2": 38.0, "resistivity_times_mean_free_path_along_worst_axis_1e-16_ohm_m2": 921, "spin_polarisation_of_current_percent": 100}, "ground_state": {"method": "r²SCAN+U", "program": "dft", "energy_above_hull_meV_per_atom": 0, "magnetic_order": "ferromagnetic", "kind_of_order_is_decided_in_this_method": false}, "notes_on_the_results": {"notes": ["The plasma frequency is 2.95 eV along b, 2.86 along a and 0.44 along c, with a root mean square of 2.39.", "The resistivity times λ is 38.0 × 10⁻¹⁶ Ω m² along b, 40.6 along a and 921 along c, with a harmonic mean of 57.7.", "The mean plasma frequency is 2.39 eV for the majority spin and 0.00 eV for the minority spin, which add in squares. In these sums the two spins have 0.07 and 0.00 states per eV and atom. With one relaxation time, the current's spin polarisation is 100%, in favour of the majority spin.", "The remaining notes are on the crystal's structure and ground state.", "The magnetic order is undecided, since the lowest states are too close to rank with confidence.", "The crystal comes out as a metal with its U, which suits insulators: a U favours moments, and an order of charges or orbitals that would open a gap can be missed."]}, "run_times": {"this_property": ["r²SCAN+U single point with band energies, 5 runs (14 atoms, 504 k-points, spin-polarised): from 32 s (bands at 80 k-points) to 98 s (bands at 522 k-points) on 16 vCPUs (AMD EPYC), summing to 5.8 min.", "BoltzTraP2, band interpolation and Boltzmann transport, 3 runs (14 atoms, 5 bands): from 5 s (80 irreducible k-points) to 5 s (522 irreducible k-points) on 4 vCPUs (AMD EPYC), summing to 15 s.", "Together these used 94 vCPU-minutes."]}}